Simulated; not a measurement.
{"material": "amorphous In₄₈Ga₃₆Sn₁₆ oxide", "family": "amorphous oxide semiconductors", "design": {"base": "In", "second": "Sn", "second_percent": 16, "third": "Ga", "third_percent": 36, "fourth": null, "fourth_percent": 0}, "nominal_atomic_percent": {"Ga": 13.95, "In": 18.6, "O": 61.24, "Sn": 6.2}, "method": "One cell of this glass, which learned potentials quenched from the melt and DFT then relaxed. One cell's values scatter about the glass's. Springs kept the hot anions from pairing. So fast a quench leaves more disorder than a real glass has, and the composition may really crystallise or unmix. VASP then calculated the cells in r²SCAN+rVV10 at one k-point, without spin. A cell counts as relaxed if no force is over 0.15 eV/Å. A learned potential proposes how the ions follow a strain or a field, and directions in which it slides are pinned. That can leave one cell's modulus a fifth too high. The moduli are Voigt's averages, an upper bound. Neighbours are counted within 1.32 times the cation's usual distance to its three nearest anions, and their means are over the cations. The mean bond length averages each kind of bond's median. The formation energy is from the elements' crystals and molecules, whose runs had their own cutoff and k-meshes, with no correction. The electrons' responses are plain r²SCAN's. ε∞ is from our DFT code, by perturbation theory on a 3×3×3 mesh, with the cells as VASP had relaxed them. The ions' part of κ is VASP's, with Born charges from a finite field at one k-point. The spectrum is VASP's, of independent electrons on a 3×3×3 mesh, with the empty bands raised by HSE06's shift. Tauc's line is fitted where α is 30,000 to 200,000 per cm, and no gap is given where it ends well below the cells' lowest transitions. The index is at 633 nm, from our DFT code's ε∞, with that spectrum's dispersion.", "check_against_measurements": {"summary": "Against measurements on dense films and bulk glasses of oxides and oxynitrides, this method's mean error, and its root-mean-square error in a change, were: density 1% low and 5% (45 cases); Young's modulus 18% low and 21% (29 cases); index 1% high and 3% (34 cases); dielectric constant κ 3% low and 37% (76 cases); Tauc gap 13% low and 23% (31 cases, and 1 with no value). Over amorphous materials of all sorts, they were 1% high and 2% for 50 bond lengths, and 1% high and 13% for 53 coordination numbers. No formation energy or thermal conductivity was compared. Those cases had ε∞ from VASP's finite field at one k-point, so the index and κ with our DFT code's ε∞ haven't been compared with measurements.", "properties": {"density": {"bar": "met", "least_change_taken_as_resolved": "12%"}, "Young's modulus": {"bar": "missed, with an error in a change of 21% (23% among films), against a bar of 11% and 64% for predicting no change", "least_change_taken_as_resolved": "26%"}, "refractive index": {"bar": "missed, with an error in a change of 4.1% among films, against a bar of 3.5% and 19% for predicting no change", "least_change_taken_as_resolved": "7%"}, "dielectric constant κ": {"bar": "missed, with an error in a change of 37% (45% among films), against a bar of 15% and 90% for predicting no change", "least_change_taken_as_resolved": "57%"}, "mean bond length": {"bar": "missed, with an error in a change of 2.7% among films, against a bar of 2% and 22% for predicting no change", "least_change_taken_as_resolved": "4%"}, "mean coordination number": {"bar": "missed, with an error in a change of 13% (15% among films), against a bar of 10% and 69% for predicting no change", "least_change_taken_as_resolved": "17%"}}}, "atoms_in_the_cell": {"Ga": 14, "In": 18, "O": 60, "Sn": 6}, "density_g_per_cm3": 6.24, "youngs_modulus_gpa": 113.657, "mean_coordination": 5.237, "mean_bond_length_angstrom": 2.061, "formation_energy_ev_per_atom": -1.859, "static_dielectric_constant": 13.188, "refractive_index": 2.077, "bulk_modulus_gpa": 107.457, "shear_modulus_gpa": 42.931, "electronic_dielectric_constant": 4.105, "hse06_gap_between_levels_at_gamma_ev": 2.371, "failures": [], "structure_from_the_learned_potential": {"cubic_cell_side_angstrom": 10.787, "positions_angstrom": {"Ga": [[5.166, 3.442, 7.321], [1.524, 4.493, 5.111], [7.82, 9.636, 3.182], [10.496, 3.142, 9.854], [3.753, 10.358, 2.255], [6.459, 10.6, 0.462], [6.425, 9.109, 8.464], [6.682, 0.626, 6.39], [1.612, 9.648, 5.619], [2.075, 7.196, 3.444], [5.728, 4.18, 2.248], [10.117, 6.057, 6.095], [1.336, 0.477, 10.171], [5.505, 9.193, 5.069]], "In": [[7.839, 6.677, 0.951], [8.993, 4.386, 3.321], [9.353, 1.173, 1.511], [1.74, 5.602, 8.582], [0.596, 9.515, 2.256], [5.599, 6.014, 9.046], [5.235, 7.701, 2.155], [9.28, 6.473, 8.896], [3.956, 2.542, 10.215], [7.141, 2.322, 9.514], [8.872, 9.118, 6.461], [3.279, 8.488, 10.414], [1.816, 2.252, 7.285], [3.853, 6.789, 6.285], [9.194, 9.544, 10.039], [8.752, 3.133, 6.686], [3.873, 2.058, 4.598], [3.239, 5.413, 0.665]], "O": [[2.67, 4.159, 9.776], [2.386, 1.543, 0.457], [5.565, 7.293, 5.15], [9.212, 2.281, 3.337], [6.664, 2.299, 7.303], [2.089, 3.164, 4.013], [5.478, 3.784, 9.15], [7.348, 9.539, 4.944], [1.768, 8.974, 3.963], [2.056, 9.873, 9.21], [10.703, 10.472, 0.396], [7.137, 9.112, 10.212], [2.42, 0.486, 6.131], [1.821, 6.832, 10.512], [10.679, 5.011, 9.83], [4.72, 6.894, 0.033], [5.564, 5.187, 6.825], [0.717, 0.952, 2.991], [6.706, 7.438, 7.69], [3.639, 6.489, 8.27], [8.19, 1.353, 5.374], [10.635, 2.64, 0.843], [4.668, 9.281, 9.017], [3.431, 1.257, 2.777], [9.425, 8.512, 8.322], [7.339, 3.249, 2.061], [5.248, 10.074, 6.672], [8.784, 7.24, 5.451], [0.28, 6.686, 7.487], [5.436, 3.329, 3.869], [7.51, 5.844, 9.896], [0.534, 7.353, 2.409], [9.336, 5.402, 1.658], [7.6, 10.39, 7.661], [7.134, 0.396, 2.333], [1.49, 4.619, 1.706], [3.503, 1.42, 8.442], [10.579, 10.115, 5.718], [0.646, 1.774, 8.998], [4.303, 3.721, 1.224], [7.298, 8.32, 2.112], [8.938, 2.972, 8.831], [10.637, 2.295, 6.048], [6.346, 5.888, 2.254], [2.829, 8.694, 6.612], [4.544, 9.233, 3.557], [9.666, 7.506, 0.059], [10.589, 5.056, 4.642], [5.664, 1.307, 10.483], [5.687, 0.915, 4.804], [2.363, 6.163, 4.971], [4.962, 9.649, 1.028], [7.777, 4.367, 5.003], [2.424, 9.502, 1.296], [8.71, 5.262, 7.185], [1.366, 4.261, 6.94], [9.536, 10.253, 3.073], [8.211, 0.674, 10.638], [3.694, 3.089, 6.358], [3.446, 6.699, 2.389]], "Sn": [[10.203, 1.006, 4.594], [1.707, 2.544, 2.082], [6.99, 2.009, 3.668], [0.251, 6.09, 0.858], [7.115, 6.147, 6.003], [3.487, 10.308, 7.762]]}}, "structure_relaxed_by_dft": {"cubic_cell_side_angstrom": 10.786, "positions_angstrom": {"Ga": [[5.162, 3.441, 7.321], [1.524, 4.49, 5.118], [7.823, 9.643, 3.195], [10.498, 3.145, 9.857], [3.747, 10.356, 2.257], [6.456, 10.593, 0.465], [6.426, 9.102, 8.466], [6.684, 0.624, 6.39], [1.614, 9.649, 5.619], [2.074, 7.198, 3.447], [5.731, 4.18, 2.247], [10.119, 6.056, 6.093], [1.332, 0.468, 10.173], [5.5, 9.193, 5.073]], "In": [[7.833, 6.688, 0.937], [8.999, 4.399, 3.313], [9.324, 1.188, 1.51], [1.74, 5.611, 8.586], [0.586, 9.515, 2.249], [5.599, 6.009, 9.055], [5.239, 7.694, 2.167], [9.278, 6.47, 8.887], [3.953, 2.536, 10.212], [7.139, 2.322, 9.515], [8.873, 9.122, 6.461], [3.282, 8.479, 10.417], [1.822, 2.257, 7.293], [3.865, 6.779, 6.283], [9.192, 9.545, 10.032], [8.759, 3.132, 6.69], [3.868, 2.058, 4.596], [3.238, 5.409, 0.67]], "O": [[2.662, 4.151, 9.768], [2.38, 1.546, 0.459], [5.575, 7.286, 5.128], [9.233, 2.296, 3.34], [6.667, 2.3, 7.302], [2.086, 3.164, 4.011], [5.479, 3.782, 9.155], [7.349, 9.551, 4.965], [1.759, 8.978, 3.954], [2.05, 9.862, 9.199], [10.684, 10.48, 0.402], [7.141, 9.091, 10.224], [2.421, 0.493, 6.126], [1.826, 6.83, 10.513], [10.675, 5.018, 9.826], [4.73, 6.885, 0.045], [5.562, 5.184, 6.812], [0.745, 0.949, 3.004], [6.702, 7.429, 7.68], [3.645, 6.49, 8.272], [8.198, 1.355, 5.368], [10.63, 2.638, 0.853], [4.664, 9.275, 9.024], [3.458, 1.273, 2.76], [9.412, 8.511, 8.317], [7.342, 3.229, 2.048], [5.247, 10.075, 6.683], [8.784, 7.243, 5.445], [0.279, 6.695, 7.491], [5.43, 3.341, 3.878], [7.514, 5.829, 9.888], [0.531, 7.351, 2.405], [9.325, 5.4, 1.641], [7.606, 10.395, 7.676], [7.133, 0.406, 2.338], [1.484, 4.618, 1.705], [3.5, 1.413, 8.441], [10.574, 10.117, 5.718], [0.641, 1.766, 8.992], [4.31, 3.718, 1.212], [7.305, 8.315, 2.131], [8.934, 2.975, 8.833], [10.648, 2.297, 6.057], [6.365, 5.886, 2.266], [2.843, 8.69, 6.604], [4.526, 9.223, 3.563], [9.667, 7.516, 0.055], [10.587, 5.055, 4.632], [5.652, 1.288, 10.455], [5.68, 0.914, 4.799], [2.365, 6.162, 4.976], [4.963, 9.631, 1.037], [7.769, 4.366, 4.988], [2.411, 9.512, 1.279], [8.703, 5.257, 7.175], [1.36, 4.266, 6.953], [9.539, 10.273, 3.081], [8.202, 0.676, 10.627], [3.682, 3.095, 6.355], [3.452, 6.688, 2.397]], "Sn": [[10.222, 1.016, 4.595], [1.702, 2.547, 2.081], [6.993, 2.022, 3.683], [0.246, 6.092, 0.854], [7.115, 6.143, 5.99], [3.484, 10.3, 7.764]]}}, "run_times": ["r²SCAN response to a field in our DFT code, 4 runs (98 atoms): 26 to 28 s each on one H100."]}